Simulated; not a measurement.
{"material": "P-42₁c Pd₄S(100) on I4₁/amd Mo₂N(101)", "family": "joints between two conductors", "design": {"substrate": "Mo2N", "film": "Pd4S", "fit": 1}, "method": "One abrupt interface between two stoichiometric slabs in vacuum, at 0 K, with the film strained to the substrate. Indices are on the axes of each space group's standard setting. Each crystal was relaxed beforehand in r²SCAN+rVV10 in VASP. The learned potential PET-MAD ranked its faces and endings, and with D3 chose the arrangement, and but for magnetic metals and some other magnets set the film's thinning and inner displacements and each slab's far face, which DFT holds as they are. r²SCAN+rVV10 in our DFT code (PAW, 480 eV, dipole correction) relaxed up to 6 Å on each side of the interface, and the same atoms of each slab alone, for up to three pairs of endings. The values are those of the pair with the highest work of separation less the cost of its two cuts, which is the potential's less what the bare slabs gain in DFT.", "check_against_measurements": {"summary": "The works were compared with published values for 30 pairs. The 6 pairs of solid elements, whose values rest on estimated surface energies, were 0.27 J/m² off (root mean square), but the 24 of a metal on a carbide, nitride or boride, mostly measured as liquid drops and then raised by 28% (the median by which the solid metals' calculated surface energies exceed their liquids' measured surface tensions), were 1.3 J/m² too high on average, and their differences hardly beat predicting none (1.15 against 1.26 J/m²). The work functions of 41 faces, nearly all of elements, were 0.31 eV off, and 0.11 eV too low on average. Works between other compounds, and the distance, are unchecked. About a fifth of the library was added after this comparison: most of its magnets, ordered alloys and semimetals, every crystal of over 24 atoms, and those with Pr, Nd or a noble gas.", "properties": {"work of separation": {"bar": "missed, with an error in a change of 1.18 J/m², against a bar of 0.45 and 1.44 for predicting no change", "least_change_taken_as_resolved": "1.45 J/m²"}, "contact potential": {"bar": "missed, with an error in a change of 0.41 eV, against a bar of 0.30 and 0.82 for predicting no change", "least_change_taken_as_resolved": "0.45 eV"}}}, "warnings": ["Nothing tests how far the two crystals would react in time, or whether this interface could be grown. Other faces, endings or oxygen contents can give very different values."], "caution": "Some of these results are doubtful; see the notes after them.", "substrate": {"formula": "Mo2N", "space_group": "I4_1/amd", "lattice_lengths_A": [4.255, 4.255, 7.913], "face": "(101)", "cells_in_the_ending": 1, "outer_planes_before_relaxing": "Mo, Mo at 0.8 Å, MoN at 1.8 Å, MoN at 2.8 Å", "on_the_relaxed_bare_face": "each element's outermost atom lies at a depth of 0.0 Å for Mo and 1.2 Å for N", "bare_work_function_eV": 3.66}, "film": {"formula": "Pd4S", "space_group": "P-42_1c", "lattice_lengths_A": [5.136, 5.136, 5.599], "face": "(100)", "cells_in_the_ending": 1, "outer_planes_before_relaxing": "Pd, Pd₂ at 0.5 Å, Pd at 1.1 Å, S at 1.8 Å", "on_the_relaxed_bare_face": "each element's outermost atom lies at a depth of 0.0 Å for Pd and 1.5 Å for S", "note": "The lattice lengths are the unstrained crystal's, and the bare levels the strained film's.", "bare_work_function_eV": 4.82}, "fit": "2 cells of Pd₄S(100) on 3 of Mo₂N(101), with [010] along [11-1], in 57.3 Å² and 122 atoms; the film is strained by +3.8% and −3.9% in the plane and +0.5% along its normal", "values": {"work_of_separation_J_per_m2": 5.11, "shortest_distance_across_A": 2.46, "contact_potential_eV": 1.16}, "standard_errors": {}, "definitions": {"work_of_separation_J_per_m2": "The energy to part the interface into two relaxed slabs, with the film still strained.", "shortest_distance_across_A": "The shortest distance between an atom of the substrate and one of the film.", "contact_potential_eV": "The film's work function less the substrate's, on the bare faces that join."}, "search": ["the learned potential PET-MAD, with D3's dispersion, relaxed 96 placings of 6 pairs of endings, and has a work of separation of 4.92 J/m² for this one", "Mo₂N ends, before relaxing and in one cell of its face, in Mo, Mo at 0.8 Å, MoN at 1.8 Å, MoN at 2.8 Å", "Pd₄S ends, before relaxing and in one cell of its face, in Pd, Pd₂ at 0.5 Å, Pd at 1.1 Å, S at 1.8 Å"], "other_endings": ["in the same DFT with Pd₄S ending in S, Pd at 0.8 Å, Pd₂ at 1.3 Å, Pd at 1.8 Å, which ranks 1.43 J/m² behind: contact potential +1.71 eV and work of separation 3.76 J/m², with a bare work function of 5.37 eV for Pd₄S and S–Mo nearest across (its joined cell's furthest atom, of Pd, moved 1.11 Å; less sure, for the start of a reaction or of mixing and a slab that may have changed form)", "in the same DFT with Mo₂N ending in MoN, Mo at 1.0 Å, Mo at 1.8 Å, MoN at 2.8 Å, which ranks 1.67 J/m² behind: contact potential +0.87 eV and work of separation 3.28 J/m², with a bare work function of 3.95 eV for Mo₂N and Pd–N nearest across (its joined cell's furthest atom, of Pd, moved 1.78 Å; less sure, for a rearranged joined cell, the start of a reaction or of mixing and a slab that may have changed form)"], "bonding": "shortest distance across 2.46 Å (S–Mo, the film's atom first); contacts within 1.17 times their covalent radii and 0.7 Å of both atoms' shortest: S–Mo 1.7 per nm² at 2.46 Å, Pd–Mo 50.6 per nm² at 2.50–3.04 Å", "structure": {"cell_A": [[-2.128, 4.492, 0.0], [-10.638, -4.492, 0.0], [0.0, 0.0, 40.32]], "symbols": "Mo N N Mo Mo Mo Mo N N Mo Mo Mo Mo N N Mo Mo Mo Mo N N Mo Mo Mo Mo N N Mo Mo Mo Mo N N Mo Mo Mo Mo N N Mo Mo Mo Mo N N Mo Mo Mo Mo N N Mo Mo Mo Mo N N Mo Mo Mo Mo N N Mo Mo Mo Mo N N Mo Mo Mo S Pd Pd Pd Pd S Pd Pd Pd Pd S Pd Pd Pd Pd S Pd Pd Pd Pd S Pd Pd Pd Pd S Pd Pd Pd Pd S Pd Pd Pd Pd S Pd Pd Pd Pd S Pd Pd Pd Pd S Pd Pd Pd Pd", "substrate_atoms": 72, "positions_from_the_learned_potential_A": [[-4.26, 1.97, 6.84], [-6.39, 1.97, 6.62], [-4.26, 0.13, 7.49], [-6.39, 0.21, 7.66], [-4.25, -1.61, 8.49], [-4.26, 1.28, 9.37], [-2.13, -0.39, 10.3], [-4.26, -0.55, 10.39], [-4.26, 2.21, 11.27], [-6.38, 2.11, 11.35], [-4.26, 0.36, 12.29], [-4.26, 3.31, 13.12], [-6.38, 1.57, 14.06], [-4.26, 1.47, 14.11], [-2.13, -0.27, 15.05], [-4.26, -0.37, 15.1], [-4.24, 2.36, 16.02], [-6.38, 0.82, 16.87], [-4.24, -0.91, 17.75], [-4.25, 3.47, 17.88], [-6.38, 1.8, 18.85], [-4.24, 1.58, 18.75], [-2.11, -0.17, 19.76], [-4.21, -1.6, 20.55], [-10.64, -2.52, 6.84], [-2.14, 1.97, 6.62], [-10.64, -4.36, 7.49], [-2.13, 0.21, 7.66], [-2.12, 2.88, 8.49], [-10.64, -3.21, 9.37], [-10.64, -0.39, 10.3], [-2.13, 3.95, 10.39], [-10.64, -2.28, 11.27], [-2.13, 2.11, 11.35], [-10.64, -4.13, 12.29], [-10.64, -1.18, 13.12], [-2.13, 1.57, 14.06], [-10.64, -3.02, 14.11], [-10.64, -0.27, 15.05], [-2.13, 4.12, 15.1], [-10.66, -2.13, 16.01], [-2.13, 0.8, 16.88], [-2.13, 3.55, 17.77], [-10.64, -1.02, 17.86], [-2.14, 1.77, 18.9], [-10.66, -2.91, 18.73], [-10.65, -0.1, 19.69], [-2.15, 2.8, 20.66], [-6.39, -2.52, 6.84], [-8.52, -2.52, 6.62], [-8.52, 0.13, 7.49], [-10.64, 0.21, 7.66], [-8.51, -1.61, 8.49], [-8.51, 1.28, 9.37], [-6.38, -0.39, 10.3], [-8.52, -0.55, 10.39], [-6.39, -2.28, 11.27], [-8.51, -2.39, 11.35], [-8.51, 0.36, 12.29], [-6.38, -1.18, 13.12], [-8.51, -2.92, 14.06], [-8.51, 1.47, 14.11], [-6.38, -0.27, 15.05], [-8.51, -0.37, 15.1], [-6.37, -2.13, 16.0], [-10.65, 0.81, 16.87], [-8.51, -0.89, 17.72], [-6.38, -1.02, 17.85], [-8.52, -2.69, 18.78], [-8.51, 1.58, 18.72], [-6.35, -0.13, 19.67], [-8.55, -1.6, 20.45], [-2.29, 2.89, 33.7], [-11.72, 0.22, 32.85], [-1.79, -0.38, 32.65], [-3.76, 1.46, 32.56], [-11.47, -2.39, 32.09], [-3.89, -0.43, 31.3], [-2.19, 3.91, 30.4], [-4.73, 2.58, 30.16], [-2.48, 0.91, 29.94], [-10.54, -2.33, 29.43], [-2.11, 2.67, 28.52], [-11.52, 0.13, 27.87], [-1.61, -0.61, 27.53], [-3.66, 1.15, 27.32], [-11.47, -2.56, 26.79], [-3.75, -0.71, 26.05], [-2.1, 3.73, 25.06], [-4.54, 2.36, 24.95], [-2.4, 0.75, 24.58], [-10.56, -2.62, 24.25], [-1.96, 2.53, 23.1], [-10.58, -0.9, 22.18], [-4.28, 3.55, 22.36], [-4.21, 0.9, 21.4], [-10.7, -3.59, 21.34], [-7.61, 0.65, 33.7], [-6.4, 2.46, 32.85], [-7.11, -2.63, 32.65], [-9.08, -0.79, 32.56], [-6.15, -0.14, 32.09], [-9.21, -2.67, 31.3], [-7.51, 1.66, 30.4], [-10.05, 0.33, 30.16], [-7.8, -1.34, 29.94], [-5.22, -0.09, 29.43], [-7.43, 0.42, 28.52], [-6.2, 2.37, 27.87], [-6.93, -2.86, 27.53], [-8.98, -1.09, 27.32], [-6.03, -0.31, 26.78], [-9.2, -2.99, 26.07], [-7.33, 1.64, 25.41], [-9.95, 0.08, 24.9], [-7.59, -1.54, 24.85], [-4.85, -0.27, 24.1], [-7.97, 0.35, 23.64], [-6.31, 1.8, 22.88], [-8.47, 0.92, 21.3], [-8.49, -2.8, 22.69], [-6.47, -0.96, 22.15]], "relaxed_positions_A": [[-4.26, 1.97, 6.84], [-6.39, 1.97, 6.62], [-4.26, 0.13, 7.49], [-6.39, 0.21, 7.66], [-4.25, -1.61, 8.49], [-4.26, 1.28, 9.37], [-2.13, -0.39, 10.3], [-4.26, -0.55, 10.39], [-4.26, 2.21, 11.27], [-6.38, 2.11, 11.35], [-4.26, 0.36, 12.29], [-4.26, 3.31, 13.12], [-6.38, 1.57, 14.06], [-4.26, 1.47, 14.11], [-2.13, -0.27, 15.05], [-4.26, -0.37, 15.1], [-4.23, 2.36, 16.03], [-6.38, 0.85, 16.84], [-4.26, -0.95, 17.76], [-4.27, 3.52, 17.89], [-6.37, 1.73, 18.83], [-4.24, 1.65, 18.79], [-2.14, -0.2, 19.81], [-4.24, -1.73, 20.56], [-10.64, -2.52, 6.84], [-2.14, 1.97, 6.62], [-10.64, -4.36, 7.49], [-2.13, 0.21, 7.66], [-2.12, 2.88, 8.49], [-10.64, -3.21, 9.37], [-10.64, -0.39, 10.3], [-2.13, 3.95, 10.39], [-10.64, -2.28, 11.27], [-2.13, 2.11, 11.35], [-10.64, -4.13, 12.29], [-10.64, -1.18, 13.12], [-2.13, 1.57, 14.06], [-10.64, -3.02, 14.11], [-10.64, -0.27, 15.05], [-2.13, 4.12, 15.1], [-10.65, -2.12, 16.02], [-2.14, 0.83, 16.85], [-2.13, 3.49, 17.8], [-10.65, -0.95, 17.86], [-2.13, 1.68, 18.88], [-10.67, -2.81, 18.78], [-10.64, -0.1, 19.73], [-2.14, 2.67, 20.69], [-6.39, -2.52, 6.84], [-8.52, -2.52, 6.62], [-8.52, 0.13, 7.49], [-10.64, 0.21, 7.66], [-8.51, -1.61, 8.49], [-8.51, 1.28, 9.37], [-6.38, -0.39, 10.3], [-8.52, -0.55, 10.39], [-6.39, -2.28, 11.27], [-8.51, -2.39, 11.35], [-8.51, 0.36, 12.29], [-6.38, -1.18, 13.12], [-8.51, -2.92, 14.06], [-8.51, 1.47, 14.11], [-6.38, -0.27, 15.05], [-8.51, -0.37, 15.1], [-6.38, -2.13, 16.01], [-10.65, 0.86, 16.83], [-8.52, -0.9, 17.75], [-6.4, -0.96, 17.85], [-8.52, -2.72, 18.77], [-8.5, 1.66, 18.76], [-6.35, -0.16, 19.75], [-8.55, -1.75, 20.51], [-2.39, 2.76, 33.74], [-11.82, 0.09, 32.89], [-1.89, -0.51, 32.69], [-3.86, 1.33, 32.6], [-11.57, -2.52, 32.13], [-3.99, -0.56, 31.34], [-2.29, 3.78, 30.43], [-4.83, 2.45, 30.2], [-2.58, 0.78, 29.98], [-10.64, -2.46, 29.47], [-2.21, 2.54, 28.56], [-11.62, -0.0, 27.91], [-1.71, -0.74, 27.57], [-3.76, 1.02, 27.36], [-11.58, -2.71, 26.83], [-3.8, -0.85, 26.1], [-2.04, 3.74, 25.18], [-4.5, 2.33, 24.97], [-2.4, 0.65, 24.59], [-10.62, -2.61, 24.3], [-2.07, 2.47, 23.14], [-10.63, -0.97, 22.16], [-4.27, 3.5, 22.33], [-4.24, 0.79, 21.39], [-10.7, -3.69, 21.34], [-7.71, 0.52, 33.74], [-6.5, 2.33, 32.89], [-7.21, -2.76, 32.69], [-9.18, -0.92, 32.6], [-6.25, -0.27, 32.13], [-9.31, -2.8, 31.34], [-7.61, 1.53, 30.43], [-10.15, 0.2, 30.2], [-7.9, -1.47, 29.98], [-5.32, -0.22, 29.47], [-7.53, 0.29, 28.56], [-6.3, 2.24, 27.91], [-7.03, -2.99, 27.57], [-9.08, -1.22, 27.36], [-6.16, -0.42, 26.82], [-9.29, -3.14, 26.09], [-7.36, 1.61, 25.44], [-9.91, 0.02, 24.95], [-7.66, -1.66, 24.89], [-4.91, -0.29, 24.19], [-7.94, 0.25, 23.7], [-6.32, 1.78, 22.93], [-8.48, 0.82, 21.33], [-8.52, -2.89, 22.74], [-6.46, -1.01, 22.17]], "largest_force_eV_per_A": 0.072}, "notes_on_the_results": {"warnings": ["The joined cell has rearranged, moving an atom of Pd in Pd₄S by 1.8 Å, and another search could end elsewhere.", "The crystals have begun to react or mix, and the values include that. These atoms have lost at least half of their shortest bonds to their own crystal, and are bonded to the other: 1 Pd of Pd₄S (from S to Mo).", "In the joined cell, through much of the slab of Pd₄S, some distances between neighbours have changed by about 0.5 Å beyond any strain, so it may no longer have the structure that is named."]}, "run_times": ["structure search with the learned potential PET-MAD and D3 (122 atoms): 465 s on 16 vCPUs (AMD EPYC).", "r²SCAN+rVV10 relaxation of a slab in our DFT code, 7 runs (50 to 122 atoms): 65 to 879 s each on 16 vCPUs (AMD EPYC).", "r²SCAN+rVV10 single point of a slab in our DFT code, 3 runs (122 atoms): 174 to 286 s each on 60 vCPUs (AMD EPYC, Intel Xeon).", "r²SCAN+rVV10 single point of a slab in our DFT code, 4 runs (50 to 72 atoms): 71 to 159 s each on 16 vCPUs (AMD EPYC, Intel Xeon)."]}